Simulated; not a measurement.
{"formula": "CaCu2", "space_group": "P6/mmm", "property": "relaxed structure and formation energy", "method": {"name": "r²SCAN", "program": "dft", "known_error": "On alloys and other crystals with few anions or none in our tests, it missed measured formation enthalpies by 0.05 eV per atom and volumes by 1.5% on average. Its competing phases and elements may have used any of our builds. Put on one zero, their energies agreed within 0.13 meV per atom in nine of ten, but about one magnetic run in fifty ended in another state."}, "notes": ["A learned potential took the relaxation's first steps, and DFT finished it. No distortion of lower symmetry was looked for, except any that an order of spins or orbitals brings, so the crystal may be unstable against one.", "The hull is built from a list of measured and predicted phases of these elements, in the same method. Most of those were relaxed by a learned potential and then loosely by DFT, which in a few left the potential's cell as it was.", "In our tests the cohesive energies of 22 transition metals missed by 0.4 eV per atom on average, and a compound carries its elements' errors in proportion.", "The states at the Fermi level are averaged over about 0.1 eV.", "The formation energy is relative to fcc Ca and fcc Cu."], "values": {"formation_energy_eV_per_atom": -0.07, "energy_above_hull_meV_per_atom": 41, "cohesive_energy_eV_per_atom": 3.36, "band_gap_eV": 0.0, "states_at_fermi_level_per_eV_per_atom": 0.39, "unenhanced_sommerfeld_coefficient_mJ_per_K2_per_mol_of_atoms": 0.92, "density_g_per_cm3": 4.79, "volume_Å3_per_atom": 19.32, "magnetic_order": "none", "dimensions_of_bonding": 3, "is_polar": false, "nearest_neighbours_Å": {"Cu–Cu": 2.4, "Ca–Cu": 3.08}, "neighbours": {"Ca": "12 Cu at 3.08 Å", "Cu": "3 Cu at 2.40 Å and 6 Ca at 3.08 Å"}, "shortest_distances_of_other_pairs_Å": {"Ca–Ca": 3.87}, "lowest_mixture_of_other_formulas": [{"formula": "CaCu5", "space_group": "P6/mmm", "share_of_atoms": 0.5, "formation_energy_eV_per_atom": -0.115, "structure_is_from": "the Materials Project"}, {"formula": "CaCu", "space_group": "P2_1/m", "share_of_atoms": 0.5, "formation_energy_eV_per_atom": -0.108, "structure_is_from": "the Materials Project"}], "energy_above_that_mixture_meV_per_atom": 41}, "structure": {"cell": {"a": 4.158, "c": 3.871}, "sites": [["Ca", "1a", 0, 0, 0], ["Cu", "2d", "1/3", "2/3", 0.5]], "relaxed_in": "r²SCAN", "before_relaxation": {"source": "a calculated one, made by putting other elements into a structure from the Materials Project or the Crystallography Open Database and relaxing it with the learned potential PET-OMat", "space_group": "P6/mmm", "cell": {"a": 4.195, "c": 3.853}, "sites": [["Ca", "1a", 0, 0, 0], ["Cu", "2d", "1/3", "2/3", 0.5]]}}, "notes_on_the_results": {"notes": ["Another structure of this formula, one built by analogy with a form of EuCu₂, in space group Imma, lies 20 meV per atom below the crystal. That structure has a formation energy of −0.090 eV per atom and 18.2 Å³ per atom, and is listed with 6 atoms in its primitive cell. On its own mesh of k-points, that structure's gap is zero in r²SCAN.", "No lower state came from starting with parallel spins."]}, "run_times": {"relaxation_and_ground_state": ["The learned potential PET-MAD, first guess at the structure, which DFT may not use (3 atoms): 26 s on 4 vCPUs (Intel Xeon).", "r²SCAN single point, 4 runs (3 atoms): from 3 s (6×6×6 k-mesh, spin-polarised) to 10 s (9×9×9 k-mesh, spin-polarised, light settings) on 4 vCPUs, summing to 28 s.", "r²SCAN relaxation, 2 runs (3 atoms): 10 s (810 k-points, 4 steps) and 12 s (4,352 k-points, 6 steps) on 4 vCPUs.", "r²SCAN single point with band energies (3 atoms, 10×10×10 k-mesh, bands at 288 k-points): 6 s on 4 vCPUs (Intel Xeon 6975P-C).", "Together these used 5.5 vCPU-minutes."]}}